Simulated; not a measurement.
{"material": "amorphous Zr₁O₁.₂₂N₀.₅₂ on Si₃Ge", "family": "amorphous insulators on silicon, germanium and other cubic channels", "design": {"channel": "Si3Ge", "host": "Zr", "guest": null, "share": 0.2, "nitrogen": 0.3}, "what": "one periodic stack of partly crystallised Zr₁O₁.₂₂N₀.₅₂ and Si₃Ge(001), with two interfaces", "formula": "Zr42Ge24N26O61Si64", "method": "A stack is periodic, with two abrupt interfaces on Si₃Ge(001), and has no native oxide, interlayer, hydrogen or fixed charge. The insulator has just enough extra anions to take the electrons of the faces' cut bonds. The channel is an unstrained, ordered cell of eight atoms, and not a random alloy. The insulator was melted and quenched between the faces by the learned potential PET-MAD, with every mass set to 25 u, under restraints that keep the channel whole, its back bonds free of anions, the anions apart and the film unpolarised. Then r²SCAN relaxed it for up to about eight steps at one k-point, with the channel's inner planes held, and lined up the two sides by the potentials at their atoms. The insulator's edges are medians over 6 cells of the glass alone, which PET-MAD quenched and r²SCAN relaxed. They are from PBE0 with 1/ε∞ of exact exchange, in one snapshot of PET-MAD's zero-point and 300 K vibrations. The channel's edges are HSE06's at r²SCAN's lattice, with the valence edge raised as spin–orbit coupling raises r²SCAN's. The code is our DFT code, but for the channel's lattice and spin–orbit shift and the glass's ε∞, which are VASP's.", "check_against_measurements": {"summary": "This method failed its check, against internal photoemission from one group on 12 channels and photoemission from seven groups on silicon. Between channels, a change in the insulator's conduction edge over the channel's valence edge was 0.68 eV off (root mean square), where 0.5 was allowed and predicting no change gives 0.70. A change of insulator was 0.69 eV off for electrons, against 0.64, and 0.87 for holes, against 0.92. Without silica, both were about twice as far off as predicting no change. Against internal photoemission, the conduction edges of insulators other than silica lay 0.5 eV too low on silicon, on average, and 0.5 eV too high on germanium. Barriers for holes were 0.7 eV too high on average, and Al₂O₃'s and HfO₂'s on silicon 0.9 to 2.3 eV too high. Nine of the alloy channels weren't compared, SiGe among them. The channel's gap, which the barrier for electrons subtracts, is unchecked, as are the density, the permittivity and the bonds.", "properties": {}}, "caveats": ["The potential feels no long-range field, and it sets where the ions near the interface end up, and so the interface's dipole. Melting eight pairs again in r²SCAN moved their mean barriers by up to 0.7 eV, and the standard errors leave that out.", "A stack has a gap if r²SCAN gives it over 0.3 eV at its one k-point. The others are averaged in, and the mean is unsound if they are the majority.", "By our own rule, a cell is partly crystallised if its cations' strongest Bragg peak is over half a perfect crystal's. Glassy ones have 0.15 to 0.4 of it, and some lie between.", "The hybrid's gaps of these glasses can miss those of real films by about 2 eV either way. Silica's is 9.9 eV against a measured 8.9 (Afanas'ev and Stesmans, 2000)."], "against_photoemission": "This very pair wasn't compared. In the check's ZrO₂ on Si, the insulator's conduction edge over the channel's valence edge is 0.57 eV below the median of 3 series of measurements (whose values span 1.0 eV), and the barrier for holes is 0.30 eV above the median of 3 series of measurements (whose values span 0.6 eV). Nitrogen moves the valence edge, and this design may miss by another amount.", "this_stack": {"electron_barrier_ev": null, "hole_barrier_ev": null, "r2scan_gap_at_one_k_point_ev": 0.981}, "mean_of_all_stacks": {"electron_barrier_ev": null, "hole_barrier_ev": null, "percent_with_a_gap": 80.0}, "partly_crystallised": true, "strongest_bragg_peak_of_the_cations": 0.512, "mean_atom_of_the_channel_faces": {"bonds_to_insulator_anions": 2.0, "bonds_to_insulator_cations": 0.0, "bonds_along_the_face": 0.0, "share_with_under_four_bonds": 0.0}, "largest_force_left_ev_angstrom": 0.177, "quench_ps": 13.8, "structure_from_learned_potential": {"lattice_angstrom": [[10.99, 0.0, 0.0], [0.0, 10.99, 0.0], [0.0, 0.0, 29.744]], "sites_fractional": [["Si", 0.0203, 0.9899, 0.4668], ["Si", 0.2117, 0.2196, 0.4652], ["Si", 0.9892, 0.473, 0.4665], ["Si", 0.2778, 0.7752, 0.4649], ["Si", 0.4831, 0.9832, 0.4625], ["Si", 0.77, 0.2937, 0.4663], ["Si", 0.5133, 0.5219, 0.4587], ["Si", 0.7419, 0.7017, 0.4647], ["Ge", 0.1181, 0.3639, 0.4159], ["Si", 0.3714, 0.1261, 0.4196], ["Ge", 0.1288, 0.8682, 0.4155], ["Si", 0.3736, 0.6315, 0.4162], ["Ge", 0.623, 0.3753, 0.4149], ["Si", 0.8697, 0.1202, 0.4259], ["Ge", 0.6297, 0.8627, 0.4219], ["Si", 0.8807, 0.6087, 0.4157], ["Si", 0.9896, 0.24, 0.3714], ["Ge", 0.252, 0.0018, 0.3694], ["Si", 0.998, 0.7441, 0.3706], ["Ge", 0.248, 0.4978, 0.3709], ["Si", 0.4957, 0.2464, 0.371], ["Ge", 0.7505, 0.9986, 0.3737], ["Si", 0.5014, 0.751, 0.3701], ["Ge", 0.75, 0.499, 0.3673], ["Si", 0.1236, 0.1264, 0.3233], ["Si", 0.3764, 0.3736, 0.3233], ["Si", 0.1236, 0.6264, 0.3233], ["Si", 0.3764, 0.8736, 0.3233], ["Si", 0.6236, 0.1264, 0.3233], ["Si", 0.8764, 0.3736, 0.3233], ["Si", 0.6236, 0.6264, 0.3233], ["Si", 0.8764, 0.8736, 0.3233], ["Si", 0.9986, 0.0014, 0.2781], ["Si", 0.2514, 0.2486, 0.2781], ["Si", 0.9986, 0.5014, 0.2781], ["Si", 0.2514, 0.7486, 0.2781], ["Si", 0.4986, 0.0014, 0.2781], ["Si", 0.7514, 0.2486, 0.2781], ["Si", 0.4986, 0.5014, 0.2781], ["Si", 0.7514, 0.7486, 0.2781], ["Ge", 0.1236, 0.3736, 0.232], ["Si", 0.3764, 0.1264, 0.232], ["Ge", 0.1236, 0.8736, 0.232], ["Si", 0.3764, 0.6264, 0.232], ["Ge", 0.6236, 0.3736, 0.232], ["Si", 0.8764, 0.1264, 0.232], ["Ge", 0.6236, 0.8736, 0.232], ["Si", 0.8764, 0.6264, 0.232], ["Si", 0.9986, 0.2486, 0.1847], ["Ge", 0.2514, 0.0014, 0.1847], ["Si", 0.9986, 0.7486, 0.1847], ["Ge", 0.2514, 0.5014, 0.1847], ["Si", 0.4986, 0.2486, 0.1847], ["Ge", 0.7514, 0.0014, 0.1847], ["Si", 0.4986, 0.7486, 0.1847], ["Ge", 0.7514, 0.5014, 0.1847], ["Si", 0.1236, 0.1264, 0.1386], ["Si", 0.3764, 0.3736, 0.1386], ["Si", 0.1236, 0.6264, 0.1386], ["Si", 0.3764, 0.8736, 0.1386], ["Si", 0.6236, 0.1264, 0.1386], ["Si", 0.8764, 0.3736, 0.1386], ["Si", 0.6236, 0.6264, 0.1386], ["Si", 0.8764, 0.8736, 0.1386], ["Si", 0.9976, 0.0044, 0.0916], ["Si", 0.2502, 0.2515, 0.0934], ["Si", 0.9985, 0.5072, 0.0926], ["Si", 0.2505, 0.7484, 0.0922], ["Si", 0.5025, 0.0043, 0.0922], ["Si", 0.7518, 0.2486, 0.0902], ["Si", 0.4972, 0.508, 0.0923], ["Si", 0.7483, 0.7527, 0.0919], ["Ge", 0.1308, 0.384, 0.0473], ["Si", 0.3869, 0.1415, 0.048], ["Ge", 0.12, 0.8714, 0.0465], ["Si", 0.3855, 0.6418, 0.0437], ["Ge", 0.623, 0.3835, 0.0466], ["Si", 0.8833, 0.1303, 0.0412], ["Ge", 0.6267, 0.8799, 0.0433], ["Si", 0.8801, 0.6388, 0.0457], ["Si", 0.9891, 0.2871, 0.0001], ["Ge", 0.266, 0.999, 0.0074], ["Si", 0.9837, 0.7712, 0.9946], ["Ge", 0.2822, 0.4909, 0.9988], ["Si", 0.4889, 0.2808, 0.9976], ["Ge", 0.7777, 0.9785, 0.9923], ["Si", 0.4901, 0.7808, 0.9927], ["Ge", 0.7621, 0.5044, 0.9988], ["N", 0.7654, 0.5262, 0.9378], ["Zr", 0.0737, 0.8214, 0.6596], ["Zr", 0.615, 0.4488, 0.554], ["O", 0.2433, 0.7308, 0.5168], ["Zr", 0.8407, 0.5359, 0.6378], ["Zr", 0.1567, 0.1396, 0.7574], ["O", 0.691, 0.3839, 0.767], ["N", 0.9138, 0.9141, 0.6655], ["O", 0.2707, 0.7921, 0.8899], ["Zr", 0.8834, 0.8977, 0.8955], ["Zr", 0.6554, 0.6396, 0.9022], ["O", 0.3077, 0.0549, 0.7857], ["O", 0.5122, 0.5372, 0.8749], ["O", 0.6891, 0.3003, 0.5141], ["N", 0.5671, 0.0227, 0.7975], ["N", 0.486, 0.1157, 0.6292], ["O", 0.7704, 0.7579, 0.8617], ["O", 0.9142, 0.632, 0.5905], ["O", 0.4666, 0.2698, 0.7867], ["Zr", 0.9024, 0.394, 0.9128], ["Zr", 0.6093, 0.5284, 0.7294], ["O", 0.7045, 0.6656, 0.6668], ["Zr", 0.9028, 0.0492, 0.7186], ["Zr", 0.1264, 0.1576, 0.5591], ["O", 0.4926, 0.3023, 0.8756], ["O", 0.4706, 0.4322, 0.6969], ["N", 0.8969, 0.364, 0.4904], ["O", 0.1868, 0.6967, 0.6921], ["Zr", 0.6336, 0.1491, 0.9028], ["N", 0.6693, 0.9233, 0.6193], ["Zr", 0.8872, 0.6338, 0.815], ["N", 0.2727, 0.7937, 0.7826], ["O", 0.2433, 0.5441, 0.9413], ["N", 0.0709, 0.5559, 0.5053], ["Zr", 0.1249, 0.1632, 0.9082], ["N", 0.7236, 0.933, 0.7325], ["Zr", 0.6445, 0.2754, 0.6407], ["O", 0.8723, 0.3787, 0.989], ["O", 0.757, 0.513, 0.8454], ["O", 0.0088, 0.5413, 0.8674], ["Zr", 0.837, 0.0275, 0.6144], ["O", 0.6872, 0.2298, 0.836], ["O", 0.2544, 0.8948, 0.644], ["O", 0.7514, 0.6352, 0.7583], ["Zr", 0.1099, 0.2919, 0.6599], ["N", 0.7652, 0.3982, 0.5982], ["O", 0.5708, 0.2081, 0.9607], ["Zr", 0.0918, 0.553, 0.7224], ["O", 0.2222, 0.4368, 0.6787], ["O", 0.6323, 0.6005, 0.4782], ["N", 0.2189, 0.2786, 0.7951], ["O", 0.2596, 0.4985, 0.5854], ["O", 0.978, 0.0564, 0.8881], ["O", 0.8769, 0.8154, 0.7819], ["N", 0.7943, 0.1356, 0.6677], ["Zr", 0.1444, 0.6649, 0.8979], ["Zr", 0.9931, 0.7127, 0.5362], ["O", 0.2559, 0.2975, 0.8827], ["Zr", 0.3575, 0.7619, 0.6911], ["O", 0.009, 0.0519, 0.7944], ["N", 0.2158, 0.0513, 0.9526], ["O", 0.0481, 0.6752, 0.777], ["Zr", 0.2754, 0.8484, 0.5725], ["Zr", 0.6091, 0.4089, 0.8318], ["O", 0.3855, 0.8895, 0.9787], ["N", 0.4382, 0.9374, 0.7034], ["O", 0.0211, 0.7972, 0.8593], ["Zr", 0.6266, 0.1782, 0.7709], ["Zr", 0.3617, 0.1837, 0.8386], ["O", 0.0061, 0.889, 0.5063], ["O", 0.7299, 0.4205, 0.6864], ["Zr", 0.8111, 0.7713, 0.7124], ["O", 0.4643, 0.8621, 0.5759], ["Zr", 0.6902, 0.88, 0.8051], ["N", 0.2234, 0.2911, 0.5162], ["Zr", 0.4225, 0.9191, 0.7745], ["Zr", 0.3392, 0.3606, 0.7423], ["O", 0.26, 0.5487, 0.8539], ["Zr", 0.3317, 0.9528, 0.9106], ["Zr", 0.5597, 0.0323, 0.5752], ["O", 0.1159, 0.1046, 0.4822], ["O", 0.5369, 0.0439, 0.5077], ["Zr", 0.3699, 0.4351, 0.904], ["N", 0.4273, 0.6686, 0.6375], ["O", 0.0973, 0.7905, 0.5916], ["O", 0.4714, 0.0582, 0.8859], ["O", 0.0912, 0.938, 0.7257], ["N", 0.9457, 0.1078, 0.5637], ["N", 0.5594, 0.7278, 0.9472], ["N", 0.8889, 0.8689, 0.9666], ["Zr", 0.0898, 0.851, 0.7896], ["O", 0.7286, 0.0132, 0.9349], ["O", 0.3787, 0.881, 0.4763], ["Zr", 0.8706, 0.3465, 0.7314], ["O", 0.2442, 0.0085, 0.555], ["O", 0.6412, 0.6226, 0.5713], ["O", 0.5271, 0.7833, 0.8105], ["O", 0.8232, 0.7232, 0.5092], ["N", 0.5137, 0.3862, 0.6041], ["O", 0.4681, 0.6728, 0.7334], ["Zr", 0.8829, 0.1582, 0.8372], ["Zr", 0.3686, 0.6402, 0.8006], ["N", 0.3947, 0.3838, 0.9719], ["N", 0.9741, 0.455, 0.7727], ["O", 0.5869, 0.1891, 0.7045], ["O", 0.5, 0.5018, 0.7864], ["O", 0.1869, 0.1493, 0.6241], ["N", 0.2419, 0.5137, 0.7657], ["O", 0.4457, 0.4788, 0.5061], ["O", 0.8025, 0.2483, 0.9026], ["O", 0.7759, 0.9999, 0.8495], ["O", 0.7047, 0.1589, 0.5847], ["Zr", 0.5847, 0.7456, 0.6114], ["O", 0.9584, 0.6766, 0.6868], ["Zr", 0.8664, 0.2807, 0.5579], ["Zr", 0.3299, 0.0716, 0.6615], ["Zr", 0.1246, 0.4285, 0.8194], ["O", 0.0026, 0.2931, 0.8541], ["O", 0.8211, 0.1799, 0.7671], ["O", 0.9732, 0.4389, 0.6776], ["Zr", 0.2443, 0.4762, 0.5226], ["Zr", 0.3816, 0.4859, 0.6363], ["N", 0.0135, 0.2116, 0.7127], ["Zr", 0.6114, 0.0101, 0.6823], ["N", 0.0428, 0.2928, 0.9468], ["N", 0.2715, 0.2056, 0.7049], ["O", 0.0344, 0.3147, 0.594], ["O", 0.2386, 0.0577, 0.8651], ["O", 0.0555, 0.7007, 0.9543]]}, "structure_after_r2scan": {"lattice_angstrom": [[10.99, 0.0, 0.0], [0.0, 10.99, 0.0], [0.0, 0.0, 29.744]], "sites_fractional": [["Si", 0.0233, 0.984, 0.464], ["Si", 0.2142, 0.2156, 0.465], ["Si", 0.9876, 0.4661, 0.4677], ["Si", 0.2862, 0.7608, 0.4614], ["Si", 0.4814, 0.9761, 0.464], ["Si", 0.7718, 0.2838, 0.466], ["Si", 0.5153, 0.5163, 0.4598], ["Si", 0.737, 0.7023, 0.4653], ["Ge", 0.1192, 0.3613, 0.4165], ["Si", 0.3746, 0.1227, 0.4208], ["Ge", 0.1336, 0.8619, 0.4145], ["Si", 0.3815, 0.623, 0.4137], ["Ge", 0.6254, 0.3711, 0.4159], ["Si", 0.8713, 0.1153, 0.4254], ["Ge", 0.6285, 0.8615, 0.422], ["Si", 0.88, 0.6079, 0.4181], ["Si", 0.9895, 0.2393, 0.3711], ["Ge", 0.2539, 0.0013, 0.3693], ["Si", 0.997, 0.7419, 0.3706], ["Ge", 0.2474, 0.4954, 0.3701], ["Si", 0.4958, 0.2451, 0.371], ["Ge", 0.7499, 0.9975, 0.3728], ["Si", 0.5034, 0.7505, 0.3691], ["Ge", 0.75, 0.4995, 0.3681], ["Si", 0.1236, 0.1264, 0.3233], ["Si", 0.3764, 0.3736, 0.3233], ["Si", 0.1236, 0.6264, 0.3233], ["Si", 0.3764, 0.8736, 0.3233], ["Si", 0.6236, 0.1264, 0.3233], ["Si", 0.8764, 0.3736, 0.3233], ["Si", 0.6236, 0.6264, 0.3233], ["Si", 0.8764, 0.8736, 0.3233], ["Si", 0.9986, 0.0014, 0.2781], ["Si", 0.2514, 0.2486, 0.2781], ["Si", 0.9986, 0.5014, 0.2781], ["Si", 0.2514, 0.7486, 0.2781], ["Si", 0.4986, 0.0014, 0.2781], ["Si", 0.7514, 0.2486, 0.2781], ["Si", 0.4986, 0.5014, 0.2781], ["Si", 0.7514, 0.7486, 0.2781], ["Ge", 0.1236, 0.3736, 0.232], ["Si", 0.3764, 0.1264, 0.232], ["Ge", 0.1236, 0.8736, 0.232], ["Si", 0.3764, 0.6264, 0.232], ["Ge", 0.6236, 0.3736, 0.232], ["Si", 0.8764, 0.1264, 0.232], ["Ge", 0.6236, 0.8736, 0.232], ["Si", 0.8764, 0.6264, 0.232], ["Si", 0.9986, 0.2486, 0.1847], ["Ge", 0.2514, 0.0014, 0.1847], ["Si", 0.9986, 0.7486, 0.1847], ["Ge", 0.2514, 0.5014, 0.1847], ["Si", 0.4986, 0.2486, 0.1847], ["Ge", 0.7514, 0.0014, 0.1847], ["Si", 0.4986, 0.7486, 0.1847], ["Ge", 0.7514, 0.5014, 0.1847], ["Si", 0.1236, 0.1264, 0.1386], ["Si", 0.3764, 0.3736, 0.1386], ["Si", 0.1236, 0.6264, 0.1386], ["Si", 0.3764, 0.8736, 0.1386], ["Si", 0.6236, 0.1264, 0.1386], ["Si", 0.8764, 0.3736, 0.1386], ["Si", 0.6236, 0.6264, 0.1386], ["Si", 0.8764, 0.8736, 0.1386], ["Si", 0.9962, 0.0039, 0.0915], ["Si", 0.2455, 0.2542, 0.0941], ["Si", 0.9985, 0.5061, 0.093], ["Si", 0.2483, 0.7488, 0.0921], ["Si", 0.5012, 0.0047, 0.0929], ["Si", 0.7486, 0.2498, 0.0905], ["Si", 0.4959, 0.5072, 0.0922], ["Si", 0.7455, 0.7564, 0.0927], ["Ge", 0.1226, 0.3795, 0.0456], ["Si", 0.3777, 0.1377, 0.0504], ["Ge", 0.1154, 0.8692, 0.0456], ["Si", 0.3812, 0.6398, 0.0435], ["Ge", 0.6165, 0.3794, 0.0452], ["Si", 0.8777, 0.1296, 0.0414], ["Ge", 0.6215, 0.8805, 0.0426], ["Si", 0.8784, 0.6407, 0.0486], ["Si", 0.9742, 0.2871, 0.999], ["Ge", 0.2581, 0.0003, 0.0078], ["Si", 0.9773, 0.7665, 0.9949], ["Ge", 0.2774, 0.4862, 0.0003], ["Si", 0.4756, 0.2705, 0.9997], ["Ge", 0.775, 0.9781, 0.9921], ["Si", 0.4809, 0.7833, 0.9931], ["Ge", 0.7576, 0.5116, 0.0033], ["N", 0.7665, 0.5498, 0.9436], ["Zr", 0.0567, 0.7559, 0.6421], ["Zr", 0.615, 0.4272, 0.5552], ["O", 0.2653, 0.6999, 0.512], ["Zr", 0.8354, 0.5146, 0.6384], ["Zr", 0.1578, 0.1064, 0.7547], ["O", 0.6938, 0.368, 0.7725], ["N", 0.9393, 0.8893, 0.6591], ["O", 0.2566, 0.7888, 0.8917], ["Zr", 0.879, 0.8829, 0.8955], ["Zr", 0.6475, 0.6433, 0.9048], ["O", 0.3145, 0.0348, 0.7893], ["O", 0.5244, 0.5116, 0.8855], ["O", 0.6913, 0.2851, 0.5142], ["N", 0.5855, 0.9982, 0.7708], ["N", 0.4904, 0.0887, 0.6327], ["O", 0.7702, 0.7429, 0.8618], ["O", 0.934, 0.6418, 0.6002], ["O", 0.4568, 0.2513, 0.7859], ["Zr", 0.8714, 0.405, 0.9139], ["Zr", 0.6064, 0.5105, 0.7356], ["O", 0.7072, 0.6436, 0.6685], ["Zr", 0.9086, 0.021, 0.7132], ["Zr", 0.1297, 0.1435, 0.5573], ["O", 0.4768, 0.2865, 0.8752], ["O", 0.4688, 0.4126, 0.7018], ["N", 0.8975, 0.3533, 0.4906], ["O", 0.18, 0.6657, 0.6858], ["Zr", 0.6157, 0.1434, 0.9046], ["N", 0.6723, 0.8968, 0.6211], ["Zr", 0.8935, 0.6235, 0.8192], ["N", 0.2723, 0.771, 0.7801], ["O", 0.2399, 0.5377, 0.9425], ["N", 0.0646, 0.5489, 0.508], ["Zr", 0.1087, 0.1589, 0.9087], ["N", 0.751, 0.9041, 0.7259], ["Zr", 0.6515, 0.2476, 0.6397], ["O", 0.8628, 0.3856, 0.9907], ["O", 0.7716, 0.4965, 0.8522], ["O", 0.0095, 0.5281, 0.8682], ["Zr", 0.8404, 0.9991, 0.6122], ["O", 0.6834, 0.1976, 0.8373], ["O", 0.2552, 0.8574, 0.6372], ["O", 0.7425, 0.6281, 0.7633], ["Zr", 0.1073, 0.2668, 0.6588], ["N", 0.7695, 0.3728, 0.5995], ["O", 0.5416, 0.1834, 0.9629], ["Zr", 0.0906, 0.5273, 0.7226], ["O", 0.2231, 0.4061, 0.68], ["O", 0.6284, 0.6023, 0.4787], ["N", 0.2099, 0.2534, 0.7932], ["O", 0.2639, 0.4861, 0.5872], ["O", 0.968, 0.0431, 0.8889], ["O", 0.8854, 0.7959, 0.7825], ["N", 0.8034, 0.1106, 0.6649], ["Zr", 0.141, 0.6525, 0.8993], ["Zr", 0.9822, 0.7053, 0.5331], ["O", 0.2363, 0.2956, 0.8809], ["Zr", 0.3488, 0.7383, 0.6898], ["O", 0.0099, 0.0317, 0.7971], ["N", 0.2093, 0.0534, 0.9528], ["O", 0.0495, 0.651, 0.7775], ["Zr", 0.2859, 0.8348, 0.5649], ["Zr", 0.6245, 0.39, 0.8414], ["O", 0.3761, 0.8916, 0.9798], ["N", 0.4297, 0.9105, 0.702], ["O", 0.0131, 0.7768, 0.8592], ["Zr", 0.622, 0.1763, 0.771], ["Zr", 0.345, 0.1752, 0.8385], ["O", 0.0051, 0.8768, 0.5011], ["O", 0.734, 0.4062, 0.6892], ["Zr", 0.8182, 0.7384, 0.7136], ["O", 0.4714, 0.833, 0.5753], ["Zr", 0.6992, 0.8606, 0.7992], ["N", 0.222, 0.2868, 0.5162], ["Zr", 0.4218, 0.8971, 0.7745], ["Zr", 0.3314, 0.3286, 0.7395], ["O", 0.2607, 0.5355, 0.855], ["Zr", 0.3232, 0.9481, 0.9105], ["Zr", 0.5625, 0.0059, 0.5778], ["O", 0.1201, 0.0966, 0.4815], ["O", 0.5369, 0.028, 0.5104], ["Zr", 0.3652, 0.4241, 0.9052], ["N", 0.4383, 0.6411, 0.6414], ["O", 0.1073, 0.7788, 0.5769], ["O", 0.4642, 0.044, 0.8799], ["O", 0.0971, 0.9273, 0.7313], ["N", 0.9486, 0.0868, 0.5617], ["N", 0.5472, 0.7385, 0.9457], ["N", 0.881, 0.8635, 0.9669], ["Zr", 0.0903, 0.8299, 0.7895], ["O", 0.7286, 0.0199, 0.9343], ["O", 0.3749, 0.8746, 0.4779], ["Zr", 0.8729, 0.3232, 0.7313], ["O", 0.262, 0.0022, 0.5549], ["O", 0.664, 0.5928, 0.5767], ["O", 0.5342, 0.7851, 0.8128], ["O", 0.8073, 0.7284, 0.5125], ["N", 0.5169, 0.3617, 0.6058], ["O", 0.4612, 0.648, 0.7356], ["Zr", 0.8866, 0.1284, 0.8311], ["Zr", 0.3578, 0.6098, 0.7969], ["N", 0.3839, 0.3744, 0.9732], ["N", 0.9766, 0.4307, 0.7722], ["O", 0.6013, 0.1788, 0.7037], ["O", 0.5157, 0.4951, 0.797], ["O", 0.1829, 0.1267, 0.6228], ["N", 0.241, 0.4856, 0.7664], ["O", 0.4501, 0.4697, 0.5075], ["O", 0.7252, 0.3033, 0.9067], ["O", 0.7756, 0.9755, 0.8457], ["O", 0.7053, 0.1347, 0.5836], ["Zr", 0.5912, 0.7209, 0.6132], ["O", 0.954, 0.637, 0.6872], ["Zr", 0.8668, 0.257, 0.5568], ["Zr", 0.3246, 0.038, 0.6571], ["Zr", 0.1211, 0.4019, 0.8214], ["O", 0.985, 0.2723, 0.8525], ["O", 0.819, 0.1575, 0.764], ["O", 0.9736, 0.4111, 0.6765], ["Zr", 0.2436, 0.4732, 0.5241], ["Zr", 0.3863, 0.4629, 0.6383], ["N", 0.0173, 0.1888, 0.7129], ["Zr", 0.6057, 0.9918, 0.6907], ["N", 0.011, 0.2833, 0.9441], ["N", 0.2725, 0.1713, 0.7035], ["O", 0.035, 0.2943, 0.5918], ["O", 0.2251, 0.0513, 0.8666], ["O", 0.0476, 0.6944, 0.9545]]}, "definitions": "The barrier for holes is the channel's valence edge less the insulator's, and that for electrons is the insulator's conduction edge less the channel's. By our own rule, the glass's valence edge passes over one filled level for every 20 anions, which in oxides usually puts it 0.2 to 0.7 eV under the highest, and with nitrogen can put it further. Its conduction edge passes over up to as many empty levels that are spread over fewer than ten atoms.", "notes_on_the_results": {"why_null": "On silicon, melts by this potential put the conduction edges of Al₂O₃, AlN and ZrO₂ 0.9 to 1.7 eV below those from internal photoemission. Si₃Ge wasn't compared, but its faces are mostly silicon, so its barriers are left null too where the cations are mostly Al or mostly Zr."}, "run_times": ["r²SCAN and HSE06 on the channel's crystal in our DFT code (8 atoms): 120 s on 16 vCPUs (Intel Xeon).", "melt, quench and vibrations of the glass with PET-MAD, 6 runs (104 atoms): 971 to 1,063 s each on 4 vCPUs (Intel Xeon).", "r²SCAN relaxation of the glass in our DFT code, 6 runs (104 atoms): 170 to 737 s each on 16 vCPUs (AMD EPYC, Intel Xeon).", "levels of the glass in our DFT code, once with HSE06 and twice with dielectric-dependent PBE0, 6 runs (104 atoms): 196 to 288 s each on 16 vCPUs (AMD EPYC).", "melt and quench of the insulator on the channel with PET-MAD, 10 runs (217 atoms): 810 to 1,331 s each on 16 vCPUs (AMD EPYC, Intel Xeon).", "r²SCAN relaxation of the stack in our DFT code, 10 runs (217 atoms): 158 to 389 s each on 16 vCPUs (AMD EPYC, Intel Xeon)."]}